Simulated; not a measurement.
{"material": "amorphous Si₇₁B₂₁Ca₈ oxide", "nominal_atomic_percent": {"B": 7.46, "Ca": 2.84, "O": 64.48, "Si": 25.22}, "how_its_cells_were_made": "The learned potential PET-MAD-S 1.6 cooled 6 melts of about 101 atoms (starting temperature 4400 to 4500 K) at 120 K/ps, with its pressure corrected to DFT's, to 45% of their starting temperature, and then to 300 K in a few ps. VASP, in r²SCAN+rVV10 without spin, then relaxed each glass's atoms and volume at 0 K. Springs kept the hot anions from pairing. So fast a quench leaves more disorder than a real glass has, and the composition may really crystallise or unmix.", "cell": "Number 1 of 6. One cell's values scatter about the glass's.", "atoms_in_the_cell": {"B": 8, "Ca": 3, "O": 65, "Si": 25}, "structure": {"method": "A learned potential's quench, last relaxed in r²SCAN+rVV10 by our DFT code.", "cubic_cell_side_angstrom": 11.235, "positions_angstrom": {"B": [[1.53, 10.07, 5.1], [11.02, 10.92, 5.46], [2.49, 5.21, 5.07], [6.9, 6.6, 6.4], [4.6, 6.35, 7.46], [11.02, 11.19, 10.09], [7.55, 1.3, 7.21], [4.88, 8.68, 8.38]], "Ca": [[1.76, 1.07, 7.46], [6.16, 7.97, 3.35], [0.12, 9.01, 8.19]], "O": [[9.36, 7.95, 4.39], [5.58, 9.28, 7.4], [10.76, 3.49, 7.08], [5.59, 6.41, 6.5], [4.33, 7.43, 8.27], [11.08, 7.66, 10.34], [10.25, 3.14, 4.8], [8.51, 2.03, 6.57], [3.23, 7.86, 11.22], [2.48, 0.88, 1.28], [7.16, 0.97, 2.88], [3.53, 1.77, 5.08], [9.73, 0.37, 2.42], [0.72, 11.04, 4.4], [9.63, 10.54, 5.15], [7.92, 10.81, 0.69], [3.6, 4.45, 4.76], [5.05, 1.34, 1.4], [0.53, 9.89, 6.24], [6.88, 6.41, 10.0], [0.41, 5.06, 10.2], [1.83, 3.27, 0.33], [5.73, 8.18, 0.5], [10.08, 5.69, 5.55], [4.16, 10.18, 0.82], [5.1, 3.58, 9.3], [7.5, 2.97, 10.27], [4.71, 9.35, 9.57], [7.44, 6.42, 5.14], [2.78, 2.99, 2.81], [1.9, 8.92, 4.36], [7.99, 8.67, 10.41], [1.99, 5.79, 0.96], [7.44, 11.19, 7.05], [9.93, 9.18, 0.89], [3.03, 4.91, 9.94], [4.55, 8.37, 4.61], [10.35, 6.64, 1.41], [5.37, 11.13, 5.49], [0.35, 2.17, 2.13], [7.35, 4.51, 8.23], [9.78, 10.5, 9.85], [5.33, 2.84, 3.57], [6.66, 1.93, 8.03], [0.28, 6.8, 8.0], [3.95, 11.09, 3.29], [9.36, 5.93, 9.34], [6.91, 3.22, 1.56], [3.94, 5.18, 7.57], [7.29, 9.21, 5.43], [2.78, 2.83, 8.17], [7.72, 7.01, 1.31], [0.72, 11.08, 9.16], [2.77, 10.68, 5.77], [1.11, 8.27, 1.4], [8.0, 9.74, 3.11], [8.74, 4.75, 0.63], [3.28, 7.39, 2.64], [8.82, 5.6, 3.21], [1.3, 4.57, 5.32], [7.74, 6.9, 7.46], [9.28, 2.25, 0.76], [10.93, 0.94, 6.32], [11.12, 0.59, 0.07], [2.58, 6.55, 5.07]], "Si": [[6.62, 3.25, 8.95], [3.89, 0.25, 1.71], [8.69, 9.42, 4.59], [2.42, 7.31, 1.28], [8.9, 9.84, 11.05], [10.95, 7.95, 0.7], [3.09, 7.87, 4.24], [3.79, 3.02, 4.07], [7.88, 5.93, 8.76], [10.99, 4.36, 5.68], [10.96, 6.28, 9.36], [8.99, 6.39, 4.61], [6.1, 2.1, 2.37], [1.87, 2.34, 1.64], [8.93, 5.95, 1.65], [8.1, 3.28, 0.48], [7.08, 7.54, 11.12], [10.46, 1.34, 1.35], [4.41, 8.92, 11.1], [3.89, 0.18, 4.88], [6.36, 10.21, 6.35], [1.81, 4.75, 10.95], [10.04, 2.26, 6.18], [3.64, 4.04, 8.7], [8.2, 11.13, 2.27]]}}, "density": {"method": "The volume that VASP's r²SCAN+rVV10 gave after the learned potential's quench.", "known_error": "It was 4% from the measured density (root mean square) in 45 oxide glasses and dense films.", "g_per_cm3": 2.28}, "thermal_conductivity": {"method": "Calculated by the harmonic theory of Allen and Feldman, in r²SCAN+rVV10 without spin, by our plane-wave PAW DFT code. That relaxed the cell's atoms again at its volume, to 0.003 eV/Å, and found its force constants by perturbation theory, at 500 eV and Γ. They were interpolated to 4×4×4 wavevectors, with the long-ranged forces of the Born charges. A mode's diffusivity sums its couplings to the others by the heat flux, and we gave that sum's delta function a Gaussian's standard deviation of 1.5 meV, which is four spacings of the lower half of the modes. The modes have Bose–Einstein statistics, and the structure is frozen at every temperature. Anharmonicity, the long free paths of sound waves, any electrons' heat and a film's interfaces are left out.", "known_error": "It usually reads low, and it failed its check on films. For about 55 bulk oxide glasses at room temperature, it gave a median 0.8 of the measured value, and 0.65 to 1.1 for eight in ten. About a quarter of those were measured as diffusivities, which we multiplied by our own heat capacities. For 19 oxide and nitride films the median was 0.8 too, but that range was 0.5 to 1.6, and it predicted the changes between one laboratory's films no better than assuming none. In–Zn and In–Ga–Zn oxides read 0.45 to 0.75, and no oxide of Hf or Zr could be checked. Other temperatures are nearly unchecked, and the cold values can be much lower still, as Si₃N₄'s was at 100 K.", "at_300_k_w_per_m_k": 0.9, "along_x_y_and_z_at_300_k_w_per_m_k": [1.01, 1.01, 0.689], "by_temperature_w_per_m_k": {"100 K": 0.47, "150 K": 0.639, "200 K": 0.755, "250 K": 0.838, "300 K": 0.9, "400 K": 0.986, "500 K": 1.04, "600 K": 1.08}}, "dielectric_response": {"method": "Perturbation theory in r²SCAN+rVV10 by our DFT code, on a shifted 2×2×2 mesh, with the ions' part from the harmonic modes at Γ. One soft mode can dominate that part in a cell.", "known_error": "These weren't themselves checked against measurements. In 356 oxide cells both constants were a median 2% above those of a method in VASP, whose static constant erred by about 25% against measured oxides. That one was 1.6 to 1.8 times too high for five of nine films with much La or Zr, and only 0.4 to 0.6 of the four highest measured constants, those of Nb₂O₅, SrTa₂O₆, LaLuO₃ and a bismuth borate.", "electronic_dielectric_constant": 2.25, "static_dielectric_constant": 4.99, "mean_born_charges_e": {"B": 2.32, "Ca": 2.35, "O": -1.63, "Si": 3.21}}, "run_times": ["r²SCAN+rVV10 relaxation, perturbation theory with a field and Allen–Feldman sums in our DFT code (101 atoms): 405 s on 16 vCPUs (AMD EPYC)."]}